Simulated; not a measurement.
{"subject": "A step of wet etching: the Si–N bond of Si(NHSiH₃)₂F–NHSiH₃, attacked in water by HO₂⁻, keeping its O–O bond, with 3 further water molecules", "context": "The cluster is a free molecule that stands for one site of silicon nitride, with no lattice to hold it. The etchant is met in the SC-1 clean. Clusters and etchants are crossed systematically, so this needn't be a workable etch, and one step's rate isn't a film's etch rate.", "cluster_smiles": "F[Si:1](N[SiH3])(N[SiH3])[NH:2][SiH3]", "etchant_smiles": "[O-:3]O", "numbered_atoms": "1 is the centre, 2 leaves it, and 3 or an atom like it attacks. Protons on N, O, S and halogens are free to move, so the names are of the starting forms.", "total_charge": -1, "method": {"search": "A learned potential (OrbMol-v2), with a correction for the solvent that we fitted to DFT, searched at random for the complexes, intermediates and saddles, with protons passing directly or by way of the other molecules. It kept only paths on which the named etchant breaks the named bond, though a water may bind the centre too, and which leave the cluster's other bonds whole. So an attack by another of the molecules, on another bond or on a capping group may be faster. Most of that search ran on a quicker network that we taught to copy the potential, which then refined the lowest. All structures are closed shells, so no path by way of radicals, or of the solid's own electrons and holes, was searched.", "structures_and_vibrations": "B3LYP-D4 in PySCF, in a C-PCM continuum of water with SMD's radii (but at least 2 Å for metals), then converged the lowest candidates, followed each saddle downhill to both its ends by relaxations in short steps, and gave the vibrations, by differences of its forces. Its basis is def2-SVP on H to F, and def2-TZVP on heavier atoms without the main groups' f functions, with diffuse functions on N, chalcogens and halogens. Every structure, vibration and energy here is from DFT or beyond. ", "energies": "Final energies are single points by PySCF, in the def2-TZVPD basis with density fitting, in SMD's continuum of water at 25 °C, with SMD18's radii for Br and I and at least 2 Å for each metal. Elements past Kr have def2's scalar-relativistic core potentials, and there is no other relativity, no spin–orbit coupling and no counterpoise correction. The second continuum is C-PCM, with 1.2 times the van der Waals radii (1.32 Å for H, and at least 2.4 Å for metals) and no surface tensions. The values in a vacuum are on the same structures. There most ions with two or more negative charges don't bind their last electrons, which only the basis holds in. CCSD(T) is a composite estimate of its basis limit in a vacuum, with ωB97M-V's solvation energy added: Hartree–Fock in quadruple zeta, MP2's correlation extrapolated from triple and quadruple zeta (both by PySCF), and Psi4's DLPNO-CCSD(T) less its local MP2 in triple zeta, with its normal cut-offs, but for a tight one on pairs and looser ones on triples. The bases are jun-cc-pV(n+d)Z for H, B to F and Al to Cl, cc-pwCVnZ for the d block, and aug-cc-pwCVnZ less its highest diffuse shell for the heavier p block, with core potentials from Cu on. The d block's outer cores and the heavier p block's d shells are correlated, and other cores are frozen. On 14 small reactions of ours, the local approximation was 0.014 eV (0.6% of their mean size) from canonical CCSD(T) on average, and at most 0.04 eV (3%), and bound every complex a little too weakly.", "charges_and_bond_orders": "Charges, Wiberg's bond orders (both in intrinsic atomic orbitals) and frontier levels are ωB97M-V's in SMD. Atoms are numbered by their lines in that point's own structure, and angles are in degrees.", "free_energies": "A free energy adds to each method's energy the zero-point and thermal terms of a rigid rotor and harmonic oscillator, with Grimme's free-rotor entropy for soft modes, at 1 mol/L. Each state is the lowest arrangement that was found for it, with no symmetry number or entropy of conformers, so values are for one bond. Changes of conformer and of hydrogen bonds, the moves of protons away from an intermediate's centre or within the reactants' and products' complexes, and a metal's uptake of water are all taken to be fast.", "barriers_and_rates": "The barrier is the largest rise in free energy along the path, from the separate reactants, their complex, or any intermediate that is reached before that rise's top. B3LYP-D4, with estimated thermal terms, judges which minima off the path are so reached. But where such a minimum seemed deep enough to raise the barrier, and its way in lay within about 30 kJ/mol of that top, ωB97M-V at 25 °C settles it for all methods. Every method's barrier is along the path that is lowest by ωB97M-V, which needn't be its own lowest. Rates are Eyring's, with no tunnelling or recrossing. The continuum is that of pure water at 25 °C at every temperature, which is a rough stand-in for a hot or concentrated bath, and its own entropy is counted in the energy. Bringing molecules together costs a gas's entropy here, so a barrier from the separate reactants probably grows too fast with temperature, by roughly 15 kJ/mol in 100 K, and these rates give no reliable activation energy."}, "known_errors": "These calculations missed their check against measurements, in every method. On 31 measured rates of molecules in water, ωB97M-V's barriers are 13 kJ/mol (17%) off on average, which is over a hundredfold in rate. It orders 49 of 53 clearly different pairs of molecules' rates rightly, but its differences are about as far off as the measured ones are large. Against 19 etch rates of Si, Ge and their compounds, each taken as one site's barrier, it's 27 kJ/mol (30%) off, and orders only 16 of 21 clear pairs rightly, so it doesn't predict selectivities. Its 22 activation energies are 30 kJ/mol (51%) too low on average. No molecule tested an oxidation, fluoride's attack on Si, or any bond of Si or Ge but Si–O, and nothing tested HfO₂, ZrO₂, a low-k film or any III–V compound but AlN. For Si–N bonds, ωB97M-V's barriers are 38 kJ/mol (40%) too low on average against six etch rates of silicon nitride, and they wrongly make it faster than silica in dilute HF. In our own tests, three new searches in place of the one, with an earlier and less thorough way of following them up, moved 102 barriers by 4 kJ/mol (6%) on average, 13 of them by over 10, and by at most 26. Converging and vibrating the structures again in a triple-zeta basis on every atom moved 21 smaller cases' barriers by 1.2 kJ/mol (1.4%) on average, and by at most 4. The forces leave out the grid's response. Adding it, on a finer grid, moved 34 structures' free energies by 0.3 kJ/mol on average (0.4% of a typical barrier), and by at most 3.", "separate_reactants": {"about": "The zero of every level is the cluster alone at 1 mol/L, and the etchant together with its waters at 1 mol/L, each in the continuum. The etchant's waters are arranged as in a further search, for forms with fewer hydrogen bonds, whose softer vibrations lower the free energy. ", "cluster": {"centre": "Si2", "centre's_charge": 1.86, "centre's_neighbours": [{"atoms": "Si2–N7", "group": "NH(Si), which leaves", "length_ang": 1.703, "bond_order": 0.79, "charge": -1.2, "hydrogen_bonds_accepted": 0}, {"atoms": "Si2–F1", "group": "F", "length_ang": 1.627, "bond_order": 0.61, "charge": -0.59, "hydrogen_bonds_accepted": 0, "angle_from_the_leaving_atom": 109}, {"atoms": "Si2–N3", "group": "NH(Si)", "length_ang": 1.703, "bond_order": 0.79, "charge": -1.2, "hydrogen_bonds_accepted": 0, "angle_from_the_leaving_atom": 111}, {"atoms": "Si2–N5", "group": "NH(Si)", "length_ang": 1.704, "bond_order": 0.79, "charge": -1.2, "hydrogen_bonds_accepted": 0, "angle_from_the_leaving_atom": 110}], "highest_filled_eV": -10.02, "lowest_empty_eV": 0.86}, "etchant_with_its_waters": {"molecules": "HO₂⁻ + 3 H₂O", "highest_filled_eV": -8.871, "imaginary_modes_counted_as_real_per_cm": ["54i"]}}, "mechanism": "associative: the centre takes a new group, and the bond breaks afterwards", "lowest_path_found": [{"point": "the reactants' complex", "molecules": "Si₄H₁₂N₃F + HO₂⁻ + 3 H₂O", "free_energy_at_25_C_kJ_per_mol": {"ωB97M-V": 33.8, "PBE0-D3(BJ)": 29.7, "r²SCAN-D4": 27.0, "LC-ωPBE-D3(BJ)": 37.7, "ωB97M-V in C-PCM": 34.3}, "energy_without_thermal_terms_by_ωB97M-V_kJ_per_mol": -36.0, "centre": "Si2", "centre's_charge": 1.83, "centre's_neighbours": [{"atoms": "Si2–N7", "group": "NH(Si), which leaves", "length_ang": 1.713, "bond_order": 0.78, "charge": -1.19, "hydrogen_bonds_accepted": 1}, {"atoms": "Si2–F1", "group": "F", "length_ang": 1.633, "bond_order": 0.6, "charge": -0.59, "hydrogen_bonds_accepted": 0, "angle_from_the_leaving_atom": 108}, {"atoms": "Si2–N3", "group": "NH(Si)", "length_ang": 1.708, "bond_order": 0.78, "charge": -1.2, "hydrogen_bonds_accepted": 0, "angle_from_the_leaving_atom": 111}, {"atoms": "Si2–N5", "group": "NH(Si)", "length_ang": 1.695, "bond_order": 0.82, "charge": -1.21, "hydrogen_bonds_accepted": 0, "angle_from_the_leaving_atom": 112}]}, {"point": "saddle 1", "what": "Between the two ends of its descents, Si2–O9 forms.", "unstable_mode_per_cm": "36i", "that_mode_mostly_changes": ["Si2–O9"], "free_energy_at_25_C_kJ_per_mol": {"ωB97M-V": 45.7, "PBE0-D3(BJ)": 48.0, "r²SCAN-D4": 39.5, "LC-ωPBE-D3(BJ)": 52.4, "ωB97M-V in C-PCM": 47.4}, "energy_without_thermal_terms_by_ωB97M-V_kJ_per_mol": -28.9, "centre": "Si2", "centre's_charge": 1.82, "centre's_neighbours": [{"atoms": "Si2–N7", "group": "NH(Si), which leaves", "length_ang": 1.7, "bond_order": 0.8, "charge": -1.19, "hydrogen_bonds_accepted": 0}, {"atoms": "Si2–F1", "group": "F", "length_ang": 1.645, "bond_order": 0.57, "charge": -0.59, "hydrogen_bonds_accepted": 0, "angle_from_the_leaving_atom": 101}, {"atoms": "Si2–N3", "group": "NH(Si)", "length_ang": 1.713, "bond_order": 0.77, "charge": -1.19, "hydrogen_bonds_accepted": 1, "angle_from_the_leaving_atom": 121}, {"atoms": "Si2–N5", "group": "NH(Si)", "length_ang": 1.716, "bond_order": 0.78, "charge": -1.18, "hydrogen_bonds_accepted": 1, "angle_from_the_leaving_atom": 113}, {"atoms": "Si2–O9", "group": "O(O)", "length_ang": 2.918, "bond_order": 0.06, "charge": -0.57, "hydrogen_bonds_accepted": 2, "angle_from_the_leaving_atom": 73}]}, {"point": "intermediate 1", "what": "an adduct", "molecules": "Si₄H₁₃N₃O₂F⁻ + 3 H₂O", "free_energy_at_25_C_kJ_per_mol": {"ωB97M-V": -4.6, "PBE0-D3(BJ)": 5.8, "r²SCAN-D4": -7.8, "LC-ωPBE-D3(BJ)": 6.3, "ωB97M-V in C-PCM": -7.6}, "energy_without_thermal_terms_by_ωB97M-V_kJ_per_mol": -95.9, "centre": "Si2", "centre's_charge": 1.76, "centre's_neighbours": [{"atoms": "Si2–N7", "group": "NH(Si), which leaves", "length_ang": 1.768, "bond_order": 0.68, "charge": -1.16, "hydrogen_bonds_accepted": 1}, {"atoms": "Si2–F1", "group": "F", "length_ang": 1.776, "bond_order": 0.4, "charge": -0.62, "hydrogen_bonds_accepted": 0, "angle_from_the_leaving_atom": 88}, {"atoms": "Si2–N3", "group": "NH(Si)", "length_ang": 1.745, "bond_order": 0.73, "charge": -1.18, "hydrogen_bonds_accepted": 0, "angle_from_the_leaving_atom": 119}, {"atoms": "Si2–N5", "group": "NH(Si)", "length_ang": 1.743, "bond_order": 0.74, "charge": -1.18, "hydrogen_bonds_accepted": 0, "angle_from_the_leaving_atom": 119}, {"atoms": "Si2–O9", "group": "O(O)", "length_ang": 1.82, "bond_order": 0.5, "charge": -0.55, "hydrogen_bonds_accepted": 1, "angle_from_the_leaving_atom": 94}]}, {"point": "saddle 2", "what": "Between the two ends of its descents, H26 moves from O10 to N7.", "unstable_mode_per_cm": "914i", "that_mode_mostly_changes": ["O10–H26", "N7–H26"], "free_energy_at_25_C_kJ_per_mol": {"ωB97M-V": 31.9, "PBE0-D3(BJ)": 32.0, "r²SCAN-D4": 18.0, "LC-ωPBE-D3(BJ)": 35.1, "ωB97M-V in C-PCM": 30.1}, "energy_without_thermal_terms_by_ωB97M-V_kJ_per_mol": -41.4, "note": "By ωB97M-V, with the thermal terms, it lies under a neighbouring minimum, and so is no barrier from that side.", "centre": "Si2", "centre's_charge": 1.78, "centre's_neighbours": [{"atoms": "Si2–N7", "group": "NH₂(Si), which leaves", "length_ang": 1.841, "bond_order": 0.55, "charge": -1.05, "hydrogen_bonds_accepted": 0}, {"atoms": "Si2–F1", "group": "F", "length_ang": 1.733, "bond_order": 0.46, "charge": -0.65, "hydrogen_bonds_accepted": 0, "angle_from_the_leaving_atom": 91}, {"atoms": "Si2–N3", "group": "NH(Si)", "length_ang": 1.731, "bond_order": 0.78, "charge": -1.17, "hydrogen_bonds_accepted": 0, "angle_from_the_leaving_atom": 115}, {"atoms": "Si2–N5", "group": "NH(Si)", "length_ang": 1.731, "bond_order": 0.76, "charge": -1.17, "hydrogen_bonds_accepted": 0, "angle_from_the_leaving_atom": 117}, {"atoms": "Si2–O9", "group": "O(O)", "length_ang": 1.825, "bond_order": 0.49, "charge": -0.56, "hydrogen_bonds_accepted": 1, "angle_from_the_leaving_atom": 87}], "other_changing_bonds": [{"atoms": "N7–H26", "length_ang": 1.235, "bond_order": 0.48}, {"atoms": "O10–H26", "length_ang": 1.275, "bond_order": 0.37}], "other_imaginary_modes_counted_as_real_per_cm": ["12i"]}, {"point": "intermediate 2", "what": "an adduct", "molecules": "Si₄H₁₃N₃O₂F⁻ + 3 H₂O", "free_energy_at_25_C_kJ_per_mol": {"ωB97M-V": 35.0, "PBE0-D3(BJ)": 40.4, "r²SCAN-D4": 26.1, "LC-ωPBE-D3(BJ)": 40.6, "ωB97M-V in C-PCM": 38.1}, "energy_without_thermal_terms_by_ωB97M-V_kJ_per_mol": -49.6, "centre": "Si2", "centre's_charge": 1.78, "centre's_neighbours": [{"atoms": "Si2–N7", "group": "NH₂(Si), which leaves", "length_ang": 1.885, "bond_order": 0.49, "charge": -0.95, "hydrogen_bonds_accepted": 0}, {"atoms": "Si2–F1", "group": "F", "length_ang": 1.753, "bond_order": 0.43, "charge": -0.64, "hydrogen_bonds_accepted": 0, "angle_from_the_leaving_atom": 87}, {"atoms": "Si2–N3", "group": "NH(Si)", "length_ang": 1.73, "bond_order": 0.77, "charge": -1.17, "hydrogen_bonds_accepted": 0, "angle_from_the_leaving_atom": 117}, {"atoms": "Si2–N5", "group": "NH(Si)", "length_ang": 1.724, "bond_order": 0.79, "charge": -1.17, "hydrogen_bonds_accepted": 0, "angle_from_the_leaving_atom": 114}, {"atoms": "Si2–O9", "group": "O(O)", "length_ang": 1.768, "bond_order": 0.56, "charge": -0.59, "hydrogen_bonds_accepted": 1, "angle_from_the_leaving_atom": 87}]}, {"point": "saddle 3", "what": "Between the two ends of its descents, Si2–N7 breaks.", "unstable_mode_per_cm": "112i", "that_mode_mostly_changes": ["Si2–N7"], "free_energy_at_25_C_kJ_per_mol": {"ωB97M-V": 35.2, "PBE0-D3(BJ)": 42.7, "r²SCAN-D4": 29.5, "LC-ωPBE-D3(BJ)": 46.8, "ωB97M-V in C-PCM": 37.5}, "energy_without_thermal_terms_by_ωB97M-V_kJ_per_mol": -36.4, "centre": "Si2", "centre's_charge": 1.83, "centre's_neighbours": [{"atoms": "Si2–N7", "group": "NH₂(Si), which leaves", "length_ang": 2.496, "bond_order": 0.18, "charge": -0.99, "hydrogen_bonds_accepted": 0}, {"atoms": "Si2–F1", "group": "F", "length_ang": 1.673, "bond_order": 0.52, "charge": -0.6, "hydrogen_bonds_accepted": 0, "angle_from_the_leaving_atom": 177}, {"atoms": "Si2–N3", "group": "NH(Si)", "length_ang": 1.711, "bond_order": 0.79, "charge": -1.18, "hydrogen_bonds_accepted": 0, "angle_from_the_leaving_atom": 84}, {"atoms": "Si2–N5", "group": "NH(Si)", "length_ang": 1.711, "bond_order": 0.79, "charge": -1.17, "hydrogen_bonds_accepted": 0, "angle_from_the_leaving_atom": 83}, {"atoms": "Si2–O9", "group": "O(O)", "length_ang": 1.667, "bond_order": 0.7, "charge": -0.61, "hydrogen_bonds_accepted": 0, "angle_from_the_leaving_atom": 81}]}, {"point": "the products' complex", "molecules": "Si₃H₁₀N₂O₃F⁻ + SiH₅N + 2 H₂O", "free_energy_at_25_C_kJ_per_mol": {"ωB97M-V": -23.2, "PBE0-D3(BJ)": -13.0, "r²SCAN-D4": -24.8, "LC-ωPBE-D3(BJ)": -12.7, "ωB97M-V in C-PCM": -27.0}, "energy_without_thermal_terms_by_ωB97M-V_kJ_per_mol": -106.6, "centre": "Si2", "centre's_charge": 1.81, "centre's_neighbours": [{"atoms": "Si2–N7", "group": "NH₂(Si), which leaves", "length_ang": 4.379, "bond_order": 0, "charge": -1.02, "hydrogen_bonds_accepted": 1}, {"atoms": "Si2–F1", "group": "F", "length_ang": 1.739, "bond_order": 0.46, "charge": -0.65, "hydrogen_bonds_accepted": 0}, {"atoms": "Si2–N3", "group": "NH(Si)", "length_ang": 1.757, "bond_order": 0.69, "charge": -1.16, "hydrogen_bonds_accepted": 1}, {"atoms": "Si2–N5", "group": "NH(Si)", "length_ang": 1.738, "bond_order": 0.74, "charge": -1.18, "hydrogen_bonds_accepted": 0}, {"atoms": "Si2–O10", "group": "O(O)", "length_ang": 1.82, "bond_order": 0.48, "charge": -0.56, "hydrogen_bonds_accepted": 1}, {"atoms": "Si2–O13", "group": "OH", "length_ang": 1.692, "bond_order": 0.68, "charge": -0.9, "hydrogen_bonds_accepted": 0}], "imaginary_modes_counted_as_real_per_cm": ["8i"]}], "barrier": {"at_25_C_kJ_per_mol": {"ωB97M-V": 45.7, "PBE0-D3(BJ)": 48.0, "r²SCAN-D4": 39.5, "LC-ωPBE-D3(BJ)": 52.4, "ωB97M-V in C-PCM": 47.4}, "range_over_the_methods_kJ_per_mol": 12.9, "that_range_as_percent_of_ωB97M-V's_barrier": 28, "by_ωB97M-V_it_runs": "from the separate reactants to saddle 1", "its_parts_by_ωB97M-V_kJ_per_mol": {"energy_in_a_vacuum": -92.0, "the_continuum": 63.1, "zero_point_energy": 12.0, "thermal_enthalpy": -4.1, "minus_T_times_entropy": 66.6}, "the_same_rise_by_the_structures'_B3LYP-D4_kJ_per_mol": 48.1}, "rates": [{"celsius": 25, "barrier_by_ωB97M-V_kJ_per_mol": 45.7, "log10_of_the_rate_per_second_with_1_mol_per_L_of_etchant": {"ωB97M-V": 4.8, "PBE0-D3(BJ)": 4.4, "r²SCAN-D4": 5.9, "LC-ωPBE-D3(BJ)": 3.6, "ωB97M-V in C-PCM": 4.5}, "log10_of_the_dilute_rate_constant_from_the_separate_reactants_by_ωB97M-V_L_per_mol_s": 4.8}, {"celsius": 80, "barrier_by_ωB97M-V_kJ_per_mol": 57.8, "log10_of_the_rate_per_second_with_1_mol_per_L_of_etchant": {"ωB97M-V": 4.3, "PBE0-D3(BJ)": 4.0, "r²SCAN-D4": 5.2, "LC-ωPBE-D3(BJ)": 3.3, "ωB97M-V in C-PCM": 4.1}}], "net_reaction": {"about": "That bond's reaction with the neutral reagent, between separate molecules in the continuum with no explicit water, each at 1 mol/L but for water, which is pure. Against eight measured equilibria, ωB97M-V's net reactions are 28 kJ/mol (109%) too favourable for the four in which HF replaces a borate's OH, and 6 (47%) off on average for the rest.", "smiles": "F[Si](N[SiH3])(N[SiH3])N[SiH3] + OO >> N[SiH3] + OO[Si](F)(N[SiH3])N[SiH3]", "free_energy_at_25_C_kJ_per_mol": {"ωB97M-V": -10.2, "PBE0-D3(BJ)": -4.7, "r²SCAN-D4": -15.8, "LC-ωPBE-D3(BJ)": -0.8, "CCSD(T)": -10.8, "ωB97M-V in C-PCM": -14.1}, "energy_without_thermal_terms_by_ωB97M-V_kJ_per_mol": -5.3}, "starts_in_the_search": 7388, "series": ["SiF–NHSiH₃, with F or NHSiH₃ on the centre, in which what changes is the number of NHSiH₃ groups on the centre", "Si(NHSiH₃)₂F–NHSiH₃ with each etchant"], "structures_ang": {"the separate cluster": ["F 2.335 0.497 1.567", "Si 1.005 0.212 0.675", "N 0.763 -1.472 0.594", "Si -0.725 -2.318 0.884", "N 1.253 0.856 -0.883", "Si 0.947 0.055 -2.392", "N -0.323 0.971 1.425", "Si -1.495 1.994 0.653", "H 1.566 -2.056 0.354", "H -1.124 -2.294 2.315", "H -0.524 -3.727 0.468", "H -1.836 -1.725 0.099", "H 1.613 1.810 -0.951", "H 1.922 -1.033 -2.667", "H 1.054 1.072 -3.465", "H -0.410 -0.544 -2.410", "H -0.460 0.817 2.426", "H -0.924 3.302 0.241", "H -2.584 2.236 1.629", "H -2.053 1.347 -0.560"], "the reactants' complex": ["F -1.289 0.584 -2.410", "Si -1.029 0.174 -0.851", "N -2.485 -0.512 -0.282", "Si -2.629 -1.914 0.727", "N 0.241 -0.946 -0.788", "Si 0.506 -2.369 -1.727", "N -0.655 1.607 0.010", "Si -1.736 2.427 1.097", "O 1.590 0.879 1.856", "O 2.253 -0.184 1.096", "O 3.318 1.061 -0.886", "O 1.445 -2.357 2.332", "O 1.518 3.023 -1.421", "H -3.364 -0.063 -0.547", "H -4.026 -1.982 1.217", "H -1.701 -1.832 1.884", "H -2.315 -3.173 0.001", "H 1.000 -0.705 -0.115", "H 1.696 -2.243 -2.610", "H -0.691 -2.598 -2.574", "H 0.723 -3.559 -0.863", "H 0.822 1.107 1.288", "H -1.062 3.671 1.542", "H -3.035 2.790 0.472", "H -2.026 1.575 2.276", "H 4.178 1.402 -0.601", "H 2.203 2.323 -1.253", "H 2.936 0.562 -0.077", "H 1.757 -1.524 1.855", "H 0.491 -2.385 2.171", "H 1.318 2.952 -2.366", "H 0.049 2.209 -0.451"], "saddle 1": ["F 1.169 1.128 -2.121", "Si 0.603 0.101 -0.967", "N 0.759 1.074 0.434", "Si 1.436 2.669 0.543", "N 1.649 -1.256 -0.866", "Si 3.146 -1.313 0.028", "N -0.928 -0.281 -1.601", "Si -1.833 0.499 -2.850", "O -0.783 -1.491 1.048", "O -0.254 -2.818 0.746", "O -2.263 1.626 1.055", "O -3.306 -0.997 0.954", "O 0.396 -0.473 3.082", "H 0.670 0.589 1.334", "H 1.335 3.095 1.960", "H 0.682 3.621 -0.310", "H 2.862 2.728 0.129", "H 1.615 -1.882 -1.674", "H 2.876 -1.317 1.484", "H 3.843 -2.564 -0.353", "H 4.031 -0.156 -0.268", "H -1.447 -0.914 -0.991", "H -1.953 1.965 -2.637", "H -3.191 -0.097 -2.858", "H -1.213 0.303 -4.186", "H 0.484 -2.575 0.147", "H -2.688 0.739 1.006", "H -1.336 1.457 0.808", "H -3.626 -1.169 0.056", "H -2.339 -1.320 0.962", "H -0.096 -0.941 2.316", "H -0.300 -0.032 3.591"], "intermediate 1": ["F 0.012 1.502 1.410", "Si 0.643 0.334 0.231", "N 0.437 1.545 -1.007", "Si -0.277 3.095 -0.815", "N 2.104 0.227 1.175", "Si 2.516 1.152 2.561", "N -0.719 -0.716 0.639", "Si -1.607 -0.621 2.122", "O 1.252 -0.771 -1.080", "O 1.691 -2.065 -0.589", "O -2.679 -0.140 -1.360", "O -0.398 -3.579 -1.554", "O -0.683 -1.261 -2.985", "H 0.728 1.306 -1.953", "H 0.468 4.009 0.092", "H -1.685 3.055 -0.334", "H -0.296 3.739 -2.160", "H 2.816 -0.417 0.839", "H 2.536 2.622 2.327", "H 3.897 0.757 2.960", "H 1.642 0.918 3.742", "H -0.654 -1.664 0.268", "H -2.418 -1.867 2.225", "H -0.766 -0.545 3.346", "H -2.550 0.524 2.147", "H 0.985 -2.675 -0.923", "H -2.806 0.816 -1.449", "H -2.014 -0.243 -0.630", "H -0.633 -2.860 -2.192", "H -0.144 -4.336 -2.103", "H -1.461 -0.830 -2.565", "H 0.062 -1.012 -2.385"], "saddle 2": ["F -0.392 2.524 1.054", "Si -0.208 1.015 0.221", "N -1.911 0.737 0.354", "Si -3.079 1.736 1.133", "N 0.659 1.771 -1.072", "Si 1.467 1.010 -2.395", "N 0.787 0.330 1.610", "Si 2.494 0.780 1.754", "O 0.090 -0.569 -0.635", "O 0.281 -1.657 0.320", "O -2.116 -2.842 0.484", "O -1.839 -1.733 -2.175", "O 2.558 -2.670 -0.676", "H -2.262 -0.122 -0.063", "H -4.397 1.055 1.006", "H -3.217 3.086 0.524", "H -2.818 1.935 2.584", "H 0.668 2.789 -1.072", "H 0.577 0.250 -3.311", "H 2.065 2.115 -3.199", "H 2.582 0.114 -1.999", "H 0.298 0.462 2.502", "H 3.198 0.270 0.562", "H 3.032 0.146 2.980", "H 2.651 2.250 1.852", "H 0.635 -0.834 1.228", "H -1.954 -3.793 0.565", "H -1.208 -2.425 0.475", "H -2.184 -2.262 -1.430", "H -1.104 -1.238 -1.736", "H 2.939 -1.917 -1.151", "H 1.709 -2.313 -0.295"], "intermediate 2": ["F 0.909 -1.047 -1.856", "Si 0.340 -0.513 -0.286", "N -1.167 -1.298 -0.608", "Si -1.538 -2.328 -1.943", "N 1.758 -1.171 0.440", "Si 3.048 -2.002 -0.343", "N 0.548 1.246 -0.928", "Si -0.836 1.940 -1.853", "O -0.324 0.195 1.192", "O 0.510 1.292 1.699", "O -1.227 3.284 1.775", "O -2.908 0.857 1.624", "O 2.010 0.056 3.417", "H -1.902 -1.200 0.090", "H -2.913 -2.852 -1.712", "H -0.628 -3.496 -2.065", "H -1.545 -1.628 -3.253", "H 1.870 -1.008 1.441", "H 2.623 -3.249 -1.031", "H 4.027 -2.385 0.711", "H 3.777 -1.177 -1.344", "H 0.703 1.748 -0.015", "H -0.938 1.184 -3.116", "H -0.525 3.361 -2.113", "H -2.046 1.798 -1.027", "H 1.405 0.567 2.778", "H -0.526 2.562 1.764", "H -2.048 2.761 1.753", "H -1.963 0.604 1.441", "H -3.324 0.879 0.750", "H 1.414 1.329 -1.473", "H 1.417 -0.305 4.091"], "saddle 3": ["F -0.116 1.468 -1.592", "Si -0.443 0.314 -0.427", "N -2.144 0.353 -0.613", "Si -3.032 1.300 -1.762", "N 0.601 -0.868 -1.089", "Si 1.559 -0.697 -2.521", "N -0.941 -1.490 1.226", "Si -1.634 -3.016 0.721", "O 0.005 1.120 0.962", "O 1.463 1.126 1.163", "O 2.699 2.802 -0.458", "O 1.934 -1.250 2.158", "O 1.657 2.515 3.390", "H -2.716 -0.238 -0.016", "H -2.649 0.998 -3.165", "H -4.466 0.961 -1.581", "H -2.865 2.762 -1.560", "H 0.744 -1.739 -0.586", "H 0.733 -0.443 -3.729", "H 2.562 0.396 -2.432", "H 2.286 -1.979 -2.708", "H -1.517 -0.971 1.894", "H -1.888 -3.957 1.844", "H -2.921 -2.735 0.042", "H -0.682 -3.648 -0.222", "H 2.773 2.347 -1.309", "H 2.191 2.159 0.125", "H 1.786 -0.319 1.793", "H 2.001 -1.136 3.117", "H -0.005 -1.566 1.650", "H 1.575 2.003 2.526", "H 1.446 3.430 3.156"], "the products' complex": ["F -1.806 1.469 2.229", "Si -0.345 1.143 1.345", "N -1.277 0.278 0.132", "Si -2.811 -0.466 0.444", "N 0.347 0.289 2.691", "Si 1.574 -0.916 2.591", "N 1.601 -1.052 -1.906", "Si 1.191 -2.707 -1.589", "O 2.234 1.728 0.601", "O 1.123 0.839 0.314", "O -1.653 2.162 -1.987", "O -0.351 0.200 -3.603", "O -0.068 2.801 1.150", "H -0.722 -0.214 -0.567", "H -3.077 -1.405 -0.679", "H -2.856 -1.249 1.707", "H -3.916 0.523 0.482", "H -0.212 0.270 3.542", "H 1.324 -1.935 1.537", "H 1.589 -1.631 3.899", "H 2.943 -0.386 2.369", "H 1.565 -0.404 -1.105", "H 1.094 -3.417 -2.890", "H 2.161 -3.455 -0.741", "H -0.126 -2.724 -0.908", "H -1.084 2.928 -1.818", "H -1.562 1.599 -1.177", "H 0.308 -0.229 -3.002", "H -0.642 3.374 1.677", "H -0.771 0.902 -3.062", "H 2.465 -0.890 -2.426", "H 1.762 2.575 0.750"]}, "run_times": ["search by a learned potential (OrbMol-v2) plus a model of solvation (32 atoms): 864 s on 32 vCPUs (AMD EPYC).", "convergence of saddles, with the descents to their ends, by B3LYP-D4 in C-PCM water, in PySCF, 4 runs (32 atoms): 913 to 1,272 s each on 16 vCPUs (AMD EPYC).", "relaxation of the lowest candidates by B3LYP-D4 in C-PCM water, in PySCF, 4 runs (32 atoms): 558 to 604 s each on 16 vCPUs (AMD EPYC).", "vibrations by B3LYP-D4 in C-PCM water, in PySCF, 7 runs (32 atoms): 856 to 1,404 s each on 32 vCPUs (AMD EPYC, Intel Xeon).", "def2-TZVPD single points in PySCF, in four functionals in SMD water, and in ωB97M-V also in C-PCM and a vacuum, 8 runs (32 atoms): 771 to 1,508 s each on 8 vCPUs (AMD EPYC, Intel Xeon).", "search by a learned potential (OrbMol-v2) plus a model of solvation, 3 runs (12 to 20 atoms): 156 to 329 s each on 16 vCPUs (AMD EPYC, Intel Xeon).", "relaxation of the lowest candidates by B3LYP-D4 in C-PCM water, in PySCF, 2 runs (17 to 20 atoms): 182 to 279 s each on 8 vCPUs (AMD EPYC, Intel Xeon).", "vibrations by B3LYP-D4 in C-PCM water, in PySCF, 2 runs (17 to 20 atoms): 254 to 279 s each on 16 vCPUs (AMD EPYC).", "relaxation of the lowest candidates by B3LYP-D4 in C-PCM water, in PySCF, 3 runs (4 to 12 atoms): 19 to 139 s each on 4 vCPUs (AMD EPYC).", "vibrations by B3LYP-D4 in C-PCM water, in PySCF, 3 runs (4 to 12 atoms): 13 to 170 s each on 4 vCPUs (AMD EPYC).", "search by a learned potential (OrbMol-v2) plus a model of solvation, 2 runs (4 to 7 atoms): 22 to 60 s each on 4 vCPUs (AMD EPYC).", "def2-TZVPD single points in PySCF, in four functionals in SMD water, and in ωB97M-V also in C-PCM and a vacuum, 5 runs (4 to 20 atoms): 22 to 386 s each on 4 vCPUs (AMD EPYC, Intel Xeon)."]}